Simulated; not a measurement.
{"material": "amorphous SiO₂/largely crystalline HfO₂ with an oxide layer of 75% Gd and 25% B", "family": "dipole layers between amorphous silica and largely crystalline hafnia", "design": {"dopant": "B", "codopant": "Gd", "share": 75}, "added_cations_1e14_per_cm2": {"B": 1.81, "Gd": 5.44}, "method": "Learned potentials made this structure. NEP89 quenched the two films, and PET-MAD relaxed them, and then, with every mass set to 25 u, melted the middle of the stack at 5000 K, held it at 3200 K for 4.5 ps, cooled it to 1400 K in 9 ps and then to 100 K, and relaxed it. r²SCAN in VASP at 420 eV (PAW, Γ point, dipole correction) then relaxed it for up to 12 steps, towards 0.12 eV/Å. Atoms tagged 0 stayed where the potentials put them, and those tagged 2 moved as one body. A threshold shift is the vacuum step of a blank, which is the same stack with a layer of HfO₂, less this stack's. The learned potential is poor for open 4f shells, so it melted Y in place of Gd, and only the DFT relaxation tells the two apart. There Gd is trivalent, with its 4f electrons held in the core, so their levels are left out of the gap. Our DFT code has no PAW file of Eu, Gd or Yb with 4f in the core, so VASP calculated these cells. The undoped ones are our DFT code's.", "check_against_measurements": "This method missed its check: for six elements, differences between mean shifts were 0.32 V off, where 0.25 was allowed and predicting no change gives 0.44. That supports a large change's direction, and not its size. The other quantities are unchecked. No measured shift was compared for B. Measured with Gd alone, in other stacks: about −0.35 V from a cap of unknown dose, though +0.11 V without the gate's silicon overlayer (Caraveo-Frescas et al., Applied Physics Letters, 2012).", "limits": "There is no silicon channel, gate metal or fixed charge, and the layer was put at the interface by hand. The potentials have no explicit long-range electrostatics. PET-MAD's energies favour large dipoles more than r²SCAN's do, so it probably exaggerates differences between layers. The slab's free faces can set its gap. The melt's height is fixed by an assumed volume for each oxide, which the added thickness mostly repeats.", "note": "This is one small glass. Its step scatters from glass to glass by 0.6 to 1.2 V, depending on the layer, so only the mean of many is a prediction. A state's shares are of its weight inside VASP's PAW spheres, and another division would give other shares.", "zero_of_the_shifts": "The blank only adds HfO₂ to HfO₂, which should shift nothing, yet its vacuum step lies 0.26 ± 0.05 V from that of the stack with no layer, for an unknown cause. So the zero of these shifts is unsure by about that much, and those from the blank were mostly more negative than the measured ones.", "threshold_shift_of_all_cells_V": {"mean": -0.361, "standard_error": 0.087, "cells": 128, "mean_from_the_stack_with_no_layer": -0.096}, "r2SCAN": {"vacuum_step_hafnia_less_silica_eV": -0.289, "slab_gap_eV": 3.971, "highest_filled_state_shares": {"O": 0.88, "Si": 0.0, "Hf": 0.03, "B": 0.0, "Gd": 0.09}, "lowest_empty_state_shares": {"O": 0.52, "Si": 0.36, "Hf": 0.0, "B": 0.0, "Gd": 0.12}, "threshold_shift_V": -1.569, "largest_force_left_eV_per_angstrom": 0.163, "dopants": {"B": {"effective_coordination_number": 2.93, "oxygen_bond_angstrom": 1.366, "share_of_its_oxygens_on_Si": 0.2, "share_of_its_oxygens_on_Hf": 0.0}, "Gd": {"effective_coordination_number": 5.38, "oxygen_bond_angstrom": 2.279, "share_of_its_oxygens_on_Si": 0.27, "share_of_its_oxygens_on_Hf": 0.5}}, "Si_O_Si_bridges": 45, "oxygens_on_one_Si": 6, "O_O_bonds": 0}, "structure_from_the_learned_potentials": {"cell_angstrom": [10.5, 10.5, 29.0], "elements": "O O Si O Si O O O O O Si Si O O O O O O O Si O O Si O O O O O Si O O O O Si O Si O Si O O Si O O O Si O O O Si O Si Si Si Si Si O O O O O O O O O Si Si Si Si O Si O Si Hf O O O Hf Hf O O O O O O Hf Hf O O O O O O O O O O O O O O O Hf Hf O O Hf Hf O O Hf Hf O O O Hf O O Hf Hf Hf O Hf O O O O O Hf O O Hf Hf O Hf O O O O Hf Hf O O Hf Hf O O B Gd O O Gd O O Gd Gd O O B Gd O Gd O O O", "tags": "00010011011110000011101100110101000001010110010010111111110011111000000011221221212122212111122122222211211112222122112211212112221121111212111211111111111111111111", "positions_angstrom": [[3.497, 2.172, 6.15], [4.709, 10.22, 8.477], [0.591, 2.062, 8.512], [7.323, 2.496, 8.97], [2.102, 1.363, 6.16], [1.678, 7.81, 5.052], [0.352, 2.775, 10.012], [3.248, 3.685, 11.098], [9.574, 1.588, 8.168], [5.633, 0.911, 10.583], [7.063, 3.96, 9.508], [10.102, 4.224, 10.374], [5.923, 4.062, 10.636], [1.025, 2.388, 5.494], [9.637, 4.157, 6.243], [4.038, 8.484, 5.704], [7.383, 0.137, 8.119], [5.687, 0.768, 6.31], [4.75, 8.33, 10.705], [4.556, 4.634, 11.254], [0.06, 5.754, 9.895], [10.448, 8.305, 8.785], [4.505, 1.027, 9.441], [8.509, 4.345, 10.129], [1.365, 6.654, 7.432], [8.922, 6.267, 7.863], [8.423, 7.504, 10.233], [2.331, 7.734, 9.714], [2.509, 8.99, 5.81], [7.631, 6.928, 12.768], [2.26, 10.498, 5.285], [3.1, 1.245, 10.294], [4.19, 7.248, 8.081], [8.236, 1.189, 8.987], [9.948, 6.637, 5.517], [6.011, 10.142, 7.451], [7.526, 5.428, 5.823], [3.95, 7.37, 9.695], [5.747, 3.474, 6.225], [4.834, 7.428, 13.389], [4.978, 2.168, 6.764], [2.716, 5.156, 13.674], [10.336, 4.141, 11.99], [4.911, 2.234, 8.407], [9.001, 5.64, 6.372], [7.351, 4.664, 14.569], [5.216, 6.1, 6.185], [1.629, 1.094, 7.708], [0.106, 2.72, 12.903], [0.963, 3.523, 7.872], [4.332, 8.516, 12.355], [9.543, 6.956, 9.199], [5.521, 0.832, 12.204], [2.993, 2.19, 11.673], [8.581, 7.854, 11.863], [3.996, 5.932, 10.456], [4.532, 4.658, 15.181], [10.246, 3.399, 14.294], [6.573, 4.87, 8.278], [2.074, 9.091, 7.363], [10.07, 7.345, 12.205], [9.647, 1.437, 12.639], [8.579, 0.706, 10.451], [7.042, 1.155, 12.671], [8.434, 0.543, 12.052], [6.244, 4.941, 6.67], [4.938, 7.596, 6.712], [1.471, 7.997, 8.358], [6.199, 8.6, 6.985], [1.042, 6.544, 5.834], [1.518, 5.007, 5.55], [0.704, 3.779, 6.269], [9.89, 8.869, 19.651], [1.165, 1.95, 16.736], [6.415, 6.478, 22.133], [9.915, 3.955, 21.943], [6.323, 3.868, 19.812], [8.165, 5.363, 22.425], [8.161, 9.242, 23.879], [4.9, 2.034, 16.729], [6.415, 3.954, 21.941], [8.182, 4.743, 20.225], [2.914, 6.478, 22.134], [9.972, 10.214, 18.183], [4.664, 5.364, 22.425], [1.163, 0.116, 22.411], [8.168, 6.803, 23.945], [5.688, 4.552, 18.052], [9.914, 1.235, 22.125], [8.196, 1.854, 16.436], [2.926, 7.487, 18.122], [4.289, 1.839, 12.617], [4.652, 5.219, 20.28], [4.662, 9.243, 23.883], [4.664, 6.802, 23.948], [8.397, 7.038, 15.513], [6.412, 9.206, 21.929], [4.663, 3.989, 23.894], [9.915, 6.481, 22.123], [4.662, 1.547, 23.94], [9.915, 9.209, 21.927], [6.415, 7.953, 23.515], [2.961, 3.731, 19.887], [6.37, 10.258, 18.171], [2.914, 9.204, 21.929], [8.19, 6.648, 17.409], [1.273, 6.341, 18.553], [4.687, 2.617, 20.124], [1.206, 2.612, 20.105], [1.163, 5.363, 22.424], [9.915, 7.951, 23.51], [1.165, 3.99, 23.896], [1.164, 1.547, 23.942], [9.642, 2.228, 18.715], [2.914, 7.952, 23.516], [2.913, 1.23, 22.123], [1.634, 2.199, 12.552], [8.19, 0.87, 18.144], [9.914, 2.697, 23.523], [6.414, 2.696, 23.521], [1.232, 5.195, 20.316], [4.762, 1.2, 18.58], [8.163, 3.989, 23.897], [1.185, 7.84, 19.961], [2.912, 3.954, 21.94], [4.687, 10.343, 20.284], [2.948, 10.375, 18.332], [4.662, 0.114, 22.409], [1.159, 6.802, 23.945], [6.414, 1.23, 22.127], [10.052, 3.849, 19.824], [2.957, 8.964, 19.714], [8.164, 1.547, 23.943], [1.188, 1.138, 18.621], [2.969, 2.3, 18.456], [7.952, 7.873, 19.26], [1.135, 10.308, 20.256], [1.163, 9.242, 23.882], [4.633, 6.312, 18.374], [8.164, 0.117, 22.41], [8.203, 10.312, 20.236], [4.855, 7.848, 19.697], [6.459, 9.106, 19.818], [2.914, 2.696, 23.519], [0.182, 4.653, 18.131], [0.803, 6.292, 14.173], [4.055, 4.851, 13.936], [9.987, 3.286, 16.493], [6.096, 6.923, 17.056], [2.723, 8.532, 12.371], [9.164, 5.656, 13.878], [2.978, 4.942, 18.202], [8.445, 9.439, 12.248], [6.288, 6.567, 14.677], [1.593, 6.813, 12.149], [6.816, 2.187, 18.868], [5.088, 9.901, 12.746], [1.676, 5.388, 14.654], [6.604, 3.453, 16.254], [4.877, 4.793, 12.829], [3.023, 3.231, 16.505], [1.575, 4.745, 15.804], [10.071, 7.331, 18.07], [8.267, 4.711, 17.192]]}, "structure_after_r2SCAN": {"cell_angstrom": [10.5, 10.5, 29.0], "elements": "O O Si O Si O O O O O Si Si O O O O O O O Si O O Si O O O O O Si O O O O Si O Si O Si O O Si O O O Si O O O Si O Si Si Si Si Si O O O O O O O O O Si Si Si Si O Si O Si Hf O O O Hf Hf O O O O O O Hf Hf O O O O O O O O O O O O O O O Hf Hf O O Hf Hf O O Hf Hf O O O Hf O O Hf Hf Hf O Hf O O O O O Hf O O Hf Hf O Hf O O O O Hf Hf O O Hf Hf O O B Gd O O Gd O O Gd Gd O O B Gd O Gd O O O", "tags": "00010011011110000011101100110101000001010110010010111111110011111000000011221221212122212111122122222211211112222122112211212112221121111212111211111111111111111111", "positions_angstrom": [[3.497, 2.172, 6.15], [4.709, 10.22, 8.477], [0.591, 2.062, 8.512], [7.334, 2.497, 8.941], [2.102, 1.363, 6.16], [1.678, 7.81, 5.052], [0.404, 2.751, 10.012], [3.388, 3.63, 11.107], [9.574, 1.588, 8.168], [5.71, 0.904, 10.568], [7.127, 3.965, 9.486], [10.174, 4.215, 10.373], [5.997, 4.07, 10.6], [1.025, 2.388, 5.494], [9.637, 4.157, 6.243], [4.038, 8.484, 5.704], [7.383, 0.137, 8.119], [5.687, 0.768, 6.31], [4.836, 8.293, 10.684], [4.653, 4.629, 11.252], [0.115, 5.721, 9.846], [10.448, 8.305, 8.785], [4.557, 1.02, 9.448], [8.581, 4.312, 10.103], [1.365, 6.654, 7.432], [8.922, 6.267, 7.863], [8.552, 7.448, 10.336], [2.357, 7.745, 9.706], [2.509, 8.99, 5.81], [7.839, 6.918, 12.881], [2.26, 10.498, 5.285], [3.17, 1.2, 10.312], [4.19, 7.248, 8.081], [8.236, 1.189, 8.987], [9.948, 6.637, 5.517], [6.011, 10.142, 7.451], [7.526, 5.428, 5.823], [3.967, 7.362, 9.701], [5.747, 3.474, 6.225], [4.947, 7.342, 13.366], [4.978, 2.168, 6.764], [2.974, 5.077, 13.664], [10.434, 4.113, 11.983], [4.911, 2.234, 8.407], [9.001, 5.64, 6.372], [7.538, 4.666, 14.563], [5.216, 6.1, 6.185], [1.629, 1.094, 7.708], [0.243, 2.693, 12.87], [0.963, 3.523, 7.872], [4.501, 8.483, 12.359], [9.586, 6.925, 9.21], [5.657, 0.791, 12.193], [3.119, 2.142, 11.682], [8.783, 7.815, 11.954], [4.011, 5.928, 10.497], [4.827, 4.733, 15.173], [10.496, 3.342, 14.294], [6.573, 4.87, 8.278], [2.074, 9.091, 7.363], [10.278, 7.293, 12.286], [9.76, 1.44, 12.586], [8.613, 0.665, 10.43], [7.173, 1.14, 12.653], [8.562, 0.512, 12.037], [6.244, 4.941, 6.67], [4.938, 7.596, 6.712], [1.471, 7.997, 8.358], [6.199, 8.6, 6.985], [1.042, 6.544, 5.834], [1.518, 5.007, 5.55], [0.704, 3.779, 6.269], [10.62, 8.593, 19.628], [1.917, 1.663, 16.732], [7.199, 6.144, 22.122], [10.699, 3.621, 21.932], [7.087, 3.577, 19.827], [8.949, 5.029, 22.414], [8.945, 8.908, 23.868], [5.619, 1.853, 16.73], [7.199, 3.62, 21.93], [8.956, 4.41, 20.202], [3.699, 6.144, 22.123], [10.72, 9.95, 18.182], [5.448, 5.03, 22.414], [1.947, -0.219, 22.4], [8.952, 6.469, 23.934], [6.568, 4.377, 18.077], [10.698, 0.901, 22.114], [8.904, 1.612, 16.444], [3.645, 7.199, 18.179], [4.398, 1.751, 12.638], [5.41, 4.904, 20.282], [5.446, 8.909, 23.872], [5.449, 6.468, 23.937], [8.775, 7.141, 15.512], [7.196, 8.872, 21.918], [5.447, 3.655, 23.883], [10.699, 6.147, 22.112], [5.447, 1.213, 23.928], [10.699, 8.875, 21.916], [7.2, 7.619, 23.504], [3.707, 3.424, 19.888], [7.127, 10.004, 18.16], [3.699, 8.87, 21.918], [8.836, 6.534, 17.344], [1.969, 6.068, 18.572], [5.449, 2.336, 20.074], [1.971, 2.293, 20.085], [1.948, 5.029, 22.413], [10.699, 7.617, 23.499], [1.949, 3.655, 23.885], [1.948, 1.213, 23.93], [10.373, 1.953, 18.716], [3.699, 7.618, 23.505], [3.698, 0.896, 22.112], [1.749, 2.149, 12.517], [8.933, 0.613, 18.136], [10.699, 2.363, 23.512], [7.198, 2.362, 23.51], [2.016, 4.88, 20.317], [5.509, 0.934, 18.557], [8.947, 3.655, 23.886], [1.887, 7.549, 19.957], [3.697, 3.62, 21.929], [5.458, 10.076, 20.267], [3.717, 10.087, 18.331], [5.447, -0.22, 22.398], [1.944, 6.468, 23.934], [7.198, 0.896, 22.116], [10.825, 3.528, 19.855], [3.685, 8.683, 19.723], [8.948, 1.213, 23.932], [1.958, 0.839, 18.607], [3.713, 2.011, 18.452], [8.676, 7.618, 19.234], [1.922, 10.005, 20.233], [1.947, 8.908, 23.87], [5.348, 6.045, 18.456], [8.948, -0.217, 22.399], [8.959, 10.013, 20.223], [5.591, 7.58, 19.741], [7.189, 8.852, 19.816], [3.698, 2.362, 23.508], [0.865, 4.398, 18.191], [1.119, 6.192, 14.37], [4.33, 4.849, 13.93], [10.719, 3.041, 16.515], [6.696, 6.769, 17.142], [2.895, 8.622, 12.39], [9.435, 5.596, 14.038], [3.718, 4.658, 18.206], [8.661, 9.421, 12.28], [6.531, 6.584, 14.762], [1.838, 6.824, 12.308], [7.578, 1.931, 18.848], [5.329, 9.829, 12.721], [2.013, 5.238, 14.718], [7.334, 3.251, 16.237], [5.092, 4.742, 12.793], [3.7, 3.037, 16.507], [2.04, 4.485, 15.808], [10.784, 7.075, 18.026], [9.098, 4.678, 16.796]]}, "run_times": ["melt and quench of 2 cells with the learned potential PET-MAD, 64 runs (164 atoms): 2,567 to 9,556 s each on 4 vCPUs (AMD EPYC, Intel Xeon).", "r²SCAN relaxation in VASP, 128 runs (164 atoms): 756 to 5,720 s each on 16 vCPUs (AMD EPYC, Intel Xeon).", "HSE06 single point in VASP, 4 runs (164 atoms): 1,456 to 2,248 s each on 16 vCPUs (AMD EPYC, Intel Xeon)."]}